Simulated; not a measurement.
{"formula": "Ag2SnTe2S", "space_group": "Cmc2_1", "property": "point defect", "of": {"defect": "Te on S's site"}, "method": {"name": "r²SCAN+rVV10 supercell at one k-point, searched from several starting structures in PBEsol, corrected for its size, and set against HSE06's band edges", "program": "VASP 6.6.1, with our DFT code for the band edges and the permittivity, and pydefect 0.10.1 for the correction"}, "notes": ["An electron that might trap itself beside it wasn't sought. Only the nearest neighbours are listed, so longer bonds may be left out.", "The remaining notes are on the crystal's structure and ground state.", "r²SCAN+rVV10 puts Cu's and Ag's filled d levels too high, so such a compound's gap is typically 0.6 to 1.1 eV too narrow, and can close."], "caution": "Some of these results are doubtful; see the notes after them.", "values": {"stable_charges": null, "transition_levels": null, "formation_energy_with_fermi_level_at_valence_band_top_eV": null, "formation_energy_with_fermi_level_in_mid_gap_eV": null}, "structure": {"cell": {"a": 13.343, "b": 7.507, "c": 7.085}, "sites": [["Ag", "8b", 0.1448, 0.1743, 0], ["Sn", "4a", 0, 0.3425, 0.4975], ["Te", "8b", 0.1694, 0.1762, 0.6142], ["S", "4a", 0, 0.3503, 0.1368]], "relaxed_in": "r²SCAN+rVV10", "starting_structure": "a calculated one from the Alexandria database"}, "ground_state": {"method": "r²SCAN+rVV10", "program": "our DFT code", "energy_above_hull_meV_per_atom": 72, "magnetic_order": "none"}, "notes_on_the_results": {"notes": ["Charges from +2 to −2 were calculated, in a supercell of 48 atoms whose images lie 10.3 Å apart. There, at one mean-value k-point, away from Γ, VASP relaxed 15 defect structures with PBEsol, and then, with r²SCAN+rVV10, the best at each charge that the defect held. A relaxation stops, often at its first step in the second functional, once it is predicted to gain under 4 meV more in the first or 8 meV in the second, and that gain is counted. One that runs out of steps may have up to 50 meV left. The size correction (after Kumagai and Oba) uses a static permittivity of 12.3 to 13.9 by axis, from our DFT code's perturbation theory with r²SCAN. That functional gives this crystal a direct gap of only 0.28 eV, so the permittivity is a rough one, from a coarse k-mesh that avoids the points of high symmetry.", "The band edges are HSE06's, by our DFT code, 0.6 eV apart. Aligned by the mean electrostatic potential, HSE06's valence-band top lies 0.30 eV below r²SCAN+rVV10's, and its conduction-band bottom 0.14 eV above r²SCAN+rVV10's, whose gap is 0.15 eV with the supercell's settings. These values leave out spin–orbit coupling, which narrows the ground state's gap by 0.04 eV. Unless it is said below, a deep level stays put while those edges move, so its depth changes by that edge's shift.", "The defect's levels aren't settled, since at a charge of −2 the whole cell rearranged. Started from the same rearrangement, the perfect supercell gains nothing that matters in PBEsol, so the rearrangement is the defect's own, and reaches too far for this cell.", "The study goes on without counting those runs of the defect, so none of the numbers below is settled. That leaves no calculated state at a charge of −2, though one there may be stable. It may lie far lower, so any formation energy below may be far too high, and any charge beyond those that were calculated is a guess. The states that are counted give no level in the gap.", "At a charge of 0, it has 2 Ag at 2.74 Å and 2 Sn at 2.77 to 2.82 Å, where S had 2 Sn at 2.51 to 2.56 Å and 2 Ag at 2.53 Å, and lies 0.3 Å off the site.", "Formation energy, not settled: −0.04 eV with the Fermi level in mid-gap (−0.04 eV at the valence-band top and −0.04 eV at the conduction-band bottom), under the conditions of growth that favour the defect most, with chemical potentials, counted from the elements at 0 K, of 0.00 eV for Te and −0.43 eV for S, in equilibrium with elemental Te, solid Ag₂Te from the Materials Project, solid SnS₂ from the Materials Project and solid AgSnTe₂ (structure by analogy). Where the energy is below zero, the defect would form until it had moved the Fermi level. These energies put the crystal 72 meV per atom above its competing phases of other formulas, so it is taken as level with them, which narrows the chemical potentials' range or fixes them.", "At a charge of −2 at least one starting structure didn't settle, or rearranged the whole cell, and is left out.", "These further numbers aren't settled. A state at a charge of −2 isn't counted, since the whole cell rearranged. If it is counted, then by r²SCAN+rVV10's own states, at 0 and −2, the uncounted state at a charge of −2 misses being stable by 0.57 eV."], "on_the_method": {"known_error": "This sort of defect wasn't checked systematically, but donors' levels deeper than 0.1 eV were 0.4 eV from measured ones on average, and anion vacancies' 0.6 eV; formation energies were 0.5 eV off for Schottky and Frenkel pairs, nearly all in halides, and a like calculation of neutral oxygen vacancies was 0.8 eV off."}}, "run_times": {"this_property": ["Our DFT code, r²SCAN single point, 2 runs (12 atoms): 15 s (36 k-points) and 29 s (120 k-points) on 4 vCPUs (AMD EPYC).", "Our DFT code, r²SCAN single point with band energies (12 atoms, 72 k-points, bands at 85 k-points): 23 s on 16 vCPUs (AMD EPYC).", "Our DFT code, r²SCAN single point with band energies, 2 runs (12 atoms, 72 k-points): 23 s (bands at 4 k-points) and 27 s (bands at 12 k-points) on 4 vCPUs (AMD EPYC).", "Our DFT code, HSE06 single point with band energies, 2 runs (12 atoms, 48 k-points): 3.9 min (bands at 3 k-points) and 4.5 min (bands at 4 k-points) on 16 vCPUs (AMD EPYC).", "Our DFT code, HSE06 single point (12 atoms, 48 k-points): 3.8 min on 16 vCPUs (AMD EPYC).", "Our DFT code, r²SCAN single point with band energies (12 atoms, 64 k-points, bands at 4 k-points): 20 s on 4 vCPUs (AMD EPYC).", "Our DFT code, r²SCAN DFPT permittivity and Born charges with their ground state (12 atoms, 3×3×3 k-mesh): 4.3 min on 16 vCPUs (AMD EPYC).", "Our DFT code, r²SCAN DFPT Γ-point phonons with their ground state (12 atoms, 3×3×3 k-mesh): 34 min on 16 vCPUs (AMD EPYC).", "pydefect, finite-size charge corrections, 13 runs: 2 to 4 s each on 4 vCPUs (AMD EPYC), summing to 36 s.", "Its runs, timed or not, include those on the perfect crystal, and any on an element, but not those behind its hull of competing phases."]}}